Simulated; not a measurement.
{"formula": "Zn2TeSe", "space_group": "R3m", "property": "orbital make-up of the electronic states", "method": {"name": "r²SCAN+rVV10, with Löwdin's projections of the states", "program": "our DFT code", "known_error": "In our tests on 61 crystals, our DFT code and VASP agreed within 0.05 eV on a centre and 1 point on a share nine times in ten, but another choice of orbitals often changes a share by 10 to 60% of itself, and typically moves a centre by 0.1 eV, or by 0.3 for an early metal's d and 0.7 for a metal's p."}, "notes": ["Our DFT code projects the states on free atoms' orbitals, made orthogonal by Löwdin's method, and our own script averages over energy, so counts and shares are approximate.", "A shell's centre is the mean energy of the middle 80% of its filled states, over all its element's atoms, and its marks are the means around their 10% and 90% points. Its count includes its share of the bonds, so a formally empty shell has one too.", "In our tests against measurement (in arXiv:1505.05245 and arXiv:2007.11150), r²SCAN put the d states of Zn and Cd 1.6 to 3.2 eV too high.", "Energies are from the valence-band top, and states are counted down to −17 eV. A shell may have gaps between its marks, so its centre is a mean and needn't be a level. Weight in a distant band can pull a mark far out, and the centre too.", "The shares of the highest filled and the lowest empty state are means over any states that are degenerate with them. Those within 0.3 eV can differ, since a flatter band nearby can outweigh that state.", "These states are calculated without spin–orbit coupling, which would split Se 4p and Te 5p.", "The remaining notes are on the crystal's structure and ground state.", "Without spin–orbit coupling, a narrow gap in r²SCAN+rVV10 of a compound of Sb, Te, Hg or Tl can be too wide as well as too narrow.", "With spin–orbit coupling a gap in r²SCAN+rVV10 is usually too narrow, so it needn't be nearer the real one than the gap without."], "caution": "Some of these results are doubtful; see the notes after them.", "values": {"filled_shells": {"Zn 3d": {"electrons_per_atom": 10.0, "centre_eV": -7.02, "lower_mark_eV": -7.2, "upper_mark_eV": -6.7}, "Te 5s": {"electrons_per_atom": 1.9, "centre_eV": -11.28, "lower_mark_eV": -11.8, "upper_mark_eV": -7.7}, "Te 5p": {"electrons_per_atom": 5.1, "centre_eV": -2.54, "lower_mark_eV": -5.6, "upper_mark_eV": -0.8}, "Se 4p": {"electrons_per_atom": 5.1, "centre_eV": -3.13, "lower_mark_eV": -5.9, "upper_mark_eV": -1.5}}, "shares_within_0.3_eV_of_the_valence_band_top_percent": {"Te 5p": 83, "Se 4p": 8, "Zn 3d": 5, "the rest": 4}, "shares_within_0.3_eV_of_the_conduction_band_bottom_percent": {"Te 5p": 7, "Se 4p": 6, "Te 5s": 5, "the rest": 82}, "shares_of_the_highest_filled_state_percent": {"Te 5p": 83, "Se 4p": 10, "Zn 3d": 5, "the rest": 3}, "shares_of_the_lowest_empty_state_percent": {"Te 5s": 6, "Te 5p": 5, "Se 4p": 1, "the rest": 88}}, "structure": {"cell": {"a": 4.151, "c": 20.311}, "sites": [["Zn", "3a", 0, 0, 0], ["Zn", "3a", 0, 0, 0.4894], ["Te", "3a", 0, 0, 0.6189], ["Se", "3a", 0, 0, 0.1201]], "relaxed_in": "r²SCAN+rVV10", "starting_structure": "a calculated one from the Materials Project"}, "ground_state": {"method": "r²SCAN+rVV10", "program": "our DFT code", "energy_above_hull_meV_per_atom": 31, "magnetic_order": "none"}, "notes_on_the_results": {"notes": ["The rest of the states lies in shells that aren't named, such as most elements' outer s, or in no orbital, as between the atoms. At the conduction-band bottom it is so large that the named shells are a poor description. Most metals' empty p shells aren't projected on, so their neighbours' counts and shares take in part of that weight.", "The remaining notes are on the crystal's structure and ground state.", "Another structure of this formula, one from Alexandria in space group I-42d, lies 17 meV per atom below the crystal."]}, "run_times": {"this_property": ["Our DFT code, r²SCAN+rVV10 single point with density of states (4 atoms, 7×7×7 k-mesh, 16×16×16 k-mesh for the density of states): 10 s on 16 vCPUs (AMD EPYC)."]}}